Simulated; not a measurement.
{"material": "NiAs on H-terminated diamond(001)", "family": "contacts to diamond", "design": {"semiconductor": "diamond", "face": "(001)", "contact": "NiAs", "termination": "H"}, "name": "NiAs on H-terminated diamond(001)", "semiconductor": "diamond", "semiconductor_face": "(001)", "contact": "NiAs", "contact_structure": "NiAs type", "contact_space_group": "P6_3/mmc", "spin": "none, so any magnetic order is left out", "terminating_element": "H", "segregated_element": null, "method": "Periodic cells of alternating semiconductor and contact, each with two interfaces and its own orientation of the contact, which takes the strain. The learned potential PET-MAD chose each cell's endings and arrangement. Our DFT code then relaxed all but the semiconductor's middle in r²SCAN (PAW, 480 eV). A barrier joins r²SCAN's Fermi level to the bulk's HSE06 band edges through the electrostatic potential in that middle, with spin–orbit coupling in the valence edge. It and the interface energy are means of the cell's two interfaces. The interface energy is against the bulk semiconductor and the strained contact, whose strain energy is the learned potential's, at the chemical potentials given, which are in the middle of any range that is left free, and against the pure element for any added atoms. That with no reservoir has each cell at the potentials that favour it least, of those that the two crystals allow. A relaxation has settled once its forces are under 0.12 eV/Å and the next step promises under 0.03 eV, or once they are under 0.35 eV/Å and two steps have gained under 0.03 eV.", "check_against_measurements": {"summary": "This method failed its comparison with measurements on such contacts. Against published hole barriers of 38 contacts on bare or terminated diamond, it was 0.62 eV off (root mean square), and 0.31 eV too high on average. The difference between two contacts or terminations was 0.66 eV off, which ties with the 0.67 eV of predicting none. Compounds and interface energies are unchecked. That comparison came before terminated faces were made to keep their order, and a rerun of most of those cases was no better. The calculated gap is 5.30 eV, against a measured 5.47 (as quoted by Baumann and Nemanich, Journal of Applied Physics 83, 2072, 1998). So these values are this method's, and aren't known to be a real contact's.", "properties": {}}, "notes": ["arsenic's chemical potential is against its layers as r²SCAN relaxed them, which lie much further apart than in grey arsenic", "every interface is clean and at 0 K; the search lets the outer 3 to 4 Å of each crystal mix, which for a reactive metal can take up most or all of the contact, as that may be only 11 Å thick", "the search is short and can miss the lowest arrangement, and the barriers have no image lowering or band bending", "the k-mesh is shifted to leave out the zone's centre, so states at a band's very edge aren't sampled; a negative barrier means that the Fermi level lies in the band, and its size is rough", "VASP supplied the band edges' small steps from the k-mesh to the true extrema, and the spin–orbit shift", "each face has one terminating atom for each of its outer atoms, and the search favoured arrangements that keep that layer on it under the contact"], "caution": "Some of these results are doubtful; see the notes after them.", "electron_barrier_eV": 4.89, "hole_barrier_eV": 0.41, "hse06_band_gap_eV": 5.3, "interface_energy_J_per_m2": 0.99, "interface_energy_with_no_reservoir_J_per_m2": 0.99, "values_are": "means over the cells", "cells_without_a_result": 0, "barrier_standard_error_eV": 0.1, "barrier_standard_error_is": "from the 0.14 eV by which such a contact's cells usually scatter", "chemical_potentials_against_the_elements_eV": {"C": 0.0, "Ni": -0.29, "As": -0.29}, "cells": [{"contact_face": "(10-10)", "contact_strains_percent": [4.9, 0.4], "area_angstrom2": 38.0, "formula": "C132H12As16Ni16", "electron_barrier_eV": 4.89, "hole_barrier_eV": 0.41, "interface_energy_J_per_m2": 0.99, "k_mesh": [6, 4, 1], "largest_force_eV_per_angstrom": 0.26, "relaxation_settled": true, "thickest_mixed_layer_angstrom": 0.0, "contact_atoms": 32, "contact_atoms_over_3.6_angstrom_from_the_semiconductors": 32, "structure_from_the_learned_potential": {"lattice_angstrom": [[5.035, 0.0, 0.0], [0.0, 7.553, 0.0], [-2.46, 1.221, 36.619]], "species": ["As", "As", "As", "As", "Ni", "Ni", "Ni", "Ni", "As", "As", "H", "H", "H", "H", "H", "H", "C", "C", "C", "C", "C", "C", "C", "C", "C", "C", "C", "C", "C", "C", "C", "C", "C", "C", "C", "C", "C", "C", "C", "C", "C", "C", "C", "C", "C", "C", "C", "C", "C", "C", "C", "C", "C", "C", "C", "C", "C", "C", "C", "C", "C", "C", "C", "C", "C", "C", "C", "C", "C", "C", "C", "C", "C", "C", "C", "C", "C", "C", "C", "C", "C", "C", "C", "C", "C", "C", "C", "C", "C", "C", "C", "C", "C", "C", "C", "C", "C", "C", "C", "C", "C", "C", "C", "C", "C", "C", "C", "C", "C", "C", "C", "C", "C", "C", "C", "C", "C", "C", "C", "C", "C", "C", "C", "C", "C", "C", "C", "C", "C", "C", "C", "C", "C", "C", "C", "C", "C", "C", "C", "C", "C", "C", "C", "C", "C", "C", "C", "C", "H", "H", "H", "H", "H", "H", "As", "As", "Ni", "Ni", "Ni", "Ni", "As", "As", "As", "As", "Ni", "Ni", "Ni", "Ni", "As", "As", "As", "As", "Ni", "Ni", "Ni", "Ni"], "cartesian_positions_angstrom": [[2.497, 1.277, -15.465], [2.496, 5.054, -15.458], [5.017, 3.161, -14.17], [-0.019, 6.934, -14.169], [3.718, 1.27, -13.474], [1.276, 1.269, -13.471], [3.717, 5.046, -13.464], [1.278, 5.045, -13.461], [2.499, 6.941, -12.475], [2.499, 3.154, -12.475], [1.242, 3.765, -9.828], [3.797, 1.256, -9.832], [1.246, 1.256, -9.826], [3.798, 6.294, -9.827], [1.24, 6.285, -9.831], [3.794, 3.768, -9.827], [0.811, 3.773, -8.825], [4.231, 1.257, -8.829], [0.813, 1.258, -8.824], [4.23, 6.292, -8.824], [0.811, 6.29, -8.826], [4.231, 3.773, -8.827], [1.168, 2.515, -8.014], [1.168, 5.031, -8.014], [1.166, 7.55, -8.017], [3.874, 0.0, -8.017], [3.873, 5.033, -8.017], [3.873, 2.517, -8.018], [2.521, 5.032, -7.203], [2.521, 2.516, -7.203], [2.52, 7.555, -7.206], [5.038, 0.001, -7.028], [0.002, 2.519, -7.026], [5.037, 5.03, -7.027], [2.52, 6.291, -6.277], [2.518, 3.773, -6.278], [2.521, 1.258, -6.278], [5.035, 6.294, -6.178], [-0.0, 1.26, -6.178], [0.001, 3.774, -6.176], [1.272, 6.294, -5.338], [3.765, 3.775, -5.337], [3.766, 1.258, -5.336], [3.764, 6.293, -5.338], [1.273, 3.774, -5.337], [1.272, 1.257, -5.341], [3.764, 5.034, -4.449], [3.762, 2.518, -4.447], [1.272, 7.552, -4.449], [1.272, 5.035, -4.448], [1.272, 2.515, -4.449], [3.765, -0.002, -4.449], [2.518, 0.0, -3.561], [2.518, 2.518, -3.561], [2.518, 5.036, -3.561], [0.0, 0.0, -3.561], [0.0, 2.518, -3.561], [0.0, 5.036, -3.561], [2.518, 1.259, -2.67], [2.518, 3.777, -2.67], [2.518, 6.294, -2.67], [0.0, 1.259, -2.67], [0.0, 3.777, -2.67], [5.036, 6.294, -2.67], [3.777, 6.294, -1.78], [3.777, 1.259, -1.78], [3.777, 3.777, -1.78], [1.259, 6.294, -1.78], [1.259, 1.259, -1.78], [1.259, 3.777, -1.78], [3.777, 7.553, -0.89], [3.777, 2.518, -0.89], [3.777, 5.036, -0.89], [1.259, 7.553, -0.89], [1.259, 2.518, -0.89], [1.259, 5.036, -0.89], [0.0, 5.036, 0.0], [0.0, 0.0, 0.0], [0.0, 2.518, 0.0], [2.518, 5.036, 0.0], [2.518, 0.0, 0.0], [2.518, 2.518, 0.0], [0.0, 6.294, 0.89], [0.0, 1.259, 0.89], [0.0, 3.777, 0.89], [2.518, 6.294, 0.89], [2.518, 1.259, 0.89], [2.518, 3.777, 0.89], [1.259, 3.777, 1.78], [1.259, 6.294, 1.78], [1.259, 1.259, 1.78], [3.777, 3.777, 1.78], [3.777, 6.294, 1.78], [3.777, 1.259, 1.78], [1.259, 5.036, 2.67], [1.259, 7.553, 2.67], [1.259, 2.518, 2.67], [3.777, 5.036, 2.67], [3.777, 7.553, 2.67], [3.777, 2.518, 2.67], [2.518, 2.518, 3.561], [2.518, 5.036, 3.561], [2.518, 0.0, 3.561], [5.036, 2.518, 3.561], [5.036, 5.036, 3.561], [5.036, 0.0, 3.561], [2.521, 6.294, 4.443], [2.519, 3.776, 4.444], [2.519, 1.26, 4.443], [0.0, 6.293, 4.455], [5.034, 3.778, 4.455], [0.0, 1.258, 4.456], [3.763, 6.297, 5.341], [1.275, 6.295, 5.337], [1.274, 3.776, 5.339], [3.762, 3.776, 5.34], [3.762, 1.262, 5.34], [1.274, 1.257, 5.339], [3.76, 7.555, 6.23], [1.27, 7.551, 6.232], [1.27, 2.516, 6.229], [1.274, 5.038, 6.23], [3.76, 5.038, 6.226], [3.757, 2.518, 6.231], [5.03, 7.553, 7.069], [5.033, 5.038, 7.066], [5.033, 2.519, 7.066], [2.517, 7.559, 7.17], [2.514, 2.522, 7.172], [2.519, 5.036, 7.169], [5.029, 1.26, 7.914], [5.031, 3.778, 7.917], [5.032, 6.295, 7.918], [2.516, 3.781, 8.099], [2.514, 1.262, 8.098], [2.513, 6.297, 8.092], [1.159, 1.264, 8.903], [3.868, 1.26, 8.907], [3.866, 3.78, 8.908], [3.865, 6.297, 8.905], [1.16, 3.781, 8.903], [1.159, 6.299, 8.909], [4.22, 2.521, 9.716], [0.8, 2.521, 9.712], [4.227, 5.039, 9.714], [4.223, 7.553, 9.718], [0.804, 0.008, 9.715], [0.808, 5.037, 9.718], [1.229, 2.52, 10.717], [1.238, 0.012, 10.716], [3.791, 2.527, 10.721], [3.788, 5.04, 10.715], [3.788, 7.554, 10.72], [1.24, 5.038, 10.722], [2.551, 6.279, 13.338], [2.552, 2.502, 13.341], [1.33, 0.611, 14.331], [1.33, 4.386, 14.331], [3.772, 0.619, 14.332], [3.772, 4.394, 14.332], [5.07, 6.279, 15.032], [0.035, 2.502, 15.036], [2.552, 0.614, 16.323], [2.552, 4.391, 16.323], [3.818, 6.282, 17.228], [3.818, 2.505, 17.228], [1.287, 6.279, 17.227], [1.287, 2.503, 17.227], [5.07, 4.391, 18.196], [5.07, 0.614, 18.196], [2.554, 6.277, 19.285], [2.554, 2.5, 19.284], [3.806, 0.613, 20.257], [3.806, 4.39, 20.257], [1.302, 0.61, 20.255], [1.302, 4.388, 20.255]]}, "structure_relaxed_in_r2scan": {"lattice_angstrom": [[5.035, 0.0, 0.0], [0.0, 7.553, 0.0], [-2.459, 1.23, 36.725]], "species": ["As", "As", "As", "As", "Ni", "Ni", "Ni", "Ni", "As", "As", "H", "H", "H", "H", "H", "H", "C", "C", "C", "C", "C", "C", "C", "C", "C", "C", "C", "C", "C", "C", "C", "C", "C", "C", "C", "C", "C", "C", "C", "C", "C", "C", "C", "C", "C", "C", "C", "C", "C", "C", "C", "C", "C", "C", "C", "C", "C", "C", "C", "C", "C", "C", "C", "C", "C", "C", "C", "C", "C", "C", "C", "C", "C", "C", "C", "C", "C", "C", "C", "C", "C", "C", "C", "C", "C", "C", "C", "C", "C", "C", "C", "C", "C", "C", "C", "C", "C", "C", "C", "C", "C", "C", "C", "C", "C", "C", "C", "C", "C", "C", "C", "C", "C", "C", "C", "C", "C", "C", "C", "C", "C", "C", "C", "C", "C", "C", "C", "C", "C", "C", "C", "C", "C", "C", "C", "C", "C", "C", "C", "C", "C", "C", "C", "C", "C", "C", "C", "C", "H", "H", "H", "H", "H", "H", "As", "As", "Ni", "Ni", "Ni", "Ni", "As", "As", "As", "As", "Ni", "Ni", "Ni", "Ni", "As", "As", "As", "As", "Ni", "Ni", "Ni", "Ni"], "cartesian_positions_angstrom": [[2.496, 1.272, -15.534], [2.496, 5.048, -15.534], [5.014, 3.161, -14.223], [-0.021, 6.937, -14.223], [3.724, 1.272, -13.537], [1.268, 1.273, -13.536], [3.724, 5.049, -13.535], [1.268, 5.049, -13.535], [2.496, 6.94, -12.526], [2.496, 3.158, -12.526], [1.24, 3.779, -9.84], [3.797, 1.26, -9.843], [1.235, 1.259, -9.84], [3.797, 6.292, -9.838], [1.237, 6.294, -9.836], [3.802, 3.78, -9.835], [0.813, 3.777, -8.834], [4.223, 1.26, -8.836], [0.81, 1.258, -8.833], [4.224, 6.294, -8.831], [0.809, 6.294, -8.829], [4.228, 3.778, -8.828], [1.169, 2.518, -8.023], [1.167, 5.035, -8.022], [1.168, 7.554, -8.021], [3.869, 0.001, -8.023], [3.866, 5.036, -8.021], [3.867, 2.517, -8.023], [2.516, 5.035, -7.216], [2.518, 2.518, -7.217], [2.519, 7.553, -7.217], [5.035, 0.0, -7.028], [0.0, 2.518, -7.031], [5.034, 5.035, -7.029], [2.517, 6.295, -6.29], [2.518, 3.776, -6.288], [2.519, 1.259, -6.289], [5.035, 6.293, -6.179], [-0.001, 1.26, -6.179], [0.0, 3.776, -6.177], [1.272, 6.295, -5.342], [3.762, 3.777, -5.34], [3.763, 1.259, -5.34], [3.762, 6.294, -5.342], [1.273, 3.776, -5.34], [1.273, 1.259, -5.343], [3.763, 5.036, -4.451], [3.763, 2.518, -4.451], [1.273, 7.554, -4.452], [1.273, 5.036, -4.452], [1.273, 2.516, -4.451], [3.762, -0.0, -4.451], [2.518, 0.0, -3.561], [2.518, 2.518, -3.561], [2.518, 5.036, -3.561], [0.0, 0.0, -3.561], [0.0, 2.518, -3.561], [0.0, 5.036, -3.561], [2.518, 1.259, -2.67], [2.518, 3.777, -2.67], [2.518, 6.294, -2.67], [0.0, 1.259, -2.67], [0.0, 3.777, -2.67], [5.036, 6.294, -2.67], [3.777, 6.294, -1.78], [3.777, 1.259, -1.78], [3.777, 3.777, -1.78], [1.259, 6.294, -1.78], [1.259, 1.259, -1.78], [1.259, 3.777, -1.78], [3.777, 7.553, -0.89], [3.777, 2.518, -0.89], [3.777, 5.036, -0.89], [1.259, 7.553, -0.89], [1.259, 2.518, -0.89], [1.259, 5.036, -0.89], [0.0, 5.036, 0.0], [0.0, 0.0, 0.0], [0.0, 2.518, 0.0], [2.518, 5.036, 0.0], [2.518, 0.0, 0.0], [2.518, 2.518, 0.0], [0.0, 6.294, 0.89], [0.0, 1.259, 0.89], [0.0, 3.777, 0.89], [2.518, 6.294, 0.89], [2.518, 1.259, 0.89], [2.518, 3.777, 0.89], [1.259, 3.777, 1.78], [1.259, 6.294, 1.78], [1.259, 1.259, 1.78], [3.777, 3.777, 1.78], [3.777, 6.294, 1.78], [3.777, 1.259, 1.78], [1.259, 5.036, 2.67], [1.259, 7.553, 2.67], [1.259, 2.518, 2.67], [3.777, 5.036, 2.67], [3.777, 7.553, 2.67], [3.777, 2.518, 2.67], [2.518, 2.518, 3.561], [2.518, 5.036, 3.561], [2.518, 0.0, 3.561], [5.036, 2.518, 3.561], [5.036, 5.036, 3.561], [5.036, 0.0, 3.561], [2.519, 6.294, 4.445], [2.518, 3.777, 4.446], [2.518, 1.259, 4.445], [0.0, 6.295, 4.455], [5.037, 3.776, 4.456], [0.0, 1.259, 4.456], [3.763, 6.294, 5.341], [1.274, 6.296, 5.339], [1.274, 3.777, 5.342], [3.762, 3.776, 5.341], [3.762, 1.259, 5.34], [1.274, 1.257, 5.341], [3.763, 7.554, 6.23], [1.273, 7.552, 6.231], [1.272, 2.516, 6.229], [1.274, 5.037, 6.228], [3.764, 5.035, 6.23], [3.764, 2.517, 6.231], [5.035, 7.552, 7.067], [5.037, 5.036, 7.067], [5.036, 2.518, 7.069], [2.519, 7.554, 7.178], [2.517, 2.519, 7.176], [2.518, 5.034, 7.176], [5.035, 1.257, 7.918], [5.036, 3.779, 7.919], [5.037, 6.294, 7.92], [2.521, 3.777, 8.104], [2.518, 1.261, 8.104], [2.516, 6.294, 8.104], [1.168, 1.263, 8.91], [3.866, 1.261, 8.91], [3.869, 3.772, 8.912], [3.865, 6.295, 8.91], [1.171, 3.776, 8.909], [1.17, 6.292, 8.913], [4.222, 2.515, 9.726], [0.806, 2.521, 9.718], [4.229, 5.035, 9.716], [4.226, 7.555, 9.718], [0.812, 0.001, 9.718], [0.814, 5.032, 9.723], [1.232, 2.521, 10.725], [1.238, 0.001, 10.725], [3.793, 2.514, 10.731], [3.804, 5.033, 10.723], [3.799, 7.556, 10.725], [1.241, 5.032, 10.73], [2.552, 6.278, 13.355], [2.552, 2.501, 13.36], [1.325, 0.613, 14.366], [1.325, 4.39, 14.366], [3.781, 0.612, 14.366], [3.781, 4.39, 14.366], [5.071, 6.278, 15.051], [0.035, 2.501, 15.052], [2.553, 0.612, 16.363], [2.553, 4.389, 16.363], [3.82, 6.276, 17.283], [3.82, 2.5, 17.284], [1.287, 6.278, 17.284], [1.287, 2.501, 17.286], [5.071, 4.389, 18.21], [5.071, 0.612, 18.21], [2.555, 6.277, 19.34], [2.555, 2.501, 19.341], [3.806, 0.61, 20.266], [3.806, 4.388, 20.266], [1.303, 0.613, 20.264], [1.303, 4.391, 20.264]]}}, {"contact_face": "(10-10)", "contact_strains_percent": [0.4, -6.8], "area_angstrom2": 50.7, "formula": "C176H16As24Ni24", "electron_barrier_eV": 4.89, "hole_barrier_eV": 0.41, "interface_energy_J_per_m2": 0.99, "k_mesh": [6, 4, 1], "largest_force_eV_per_angstrom": 0.208, "relaxation_settled": true, "thickest_mixed_layer_angstrom": 0.0, "contact_atoms": 48, "contact_atoms_over_3.6_angstrom_from_the_semiconductors": 48, "structure_from_the_learned_potential": {"lattice_angstrom": [[5.035, 0.0, 0.0], [0.0, 10.071, 0.0], [-2.475, -1.665, 37.553]], "species": ["As", "As", "As", "As", "As", "As", "Ni", "Ni", "Ni", "Ni", "Ni", "Ni", "As", "As", "As", "H", "H", "H", "H", "H", "H", "H", "H", "C", "C", "C", "C", "C", "C", "C", "C", "C", "C", "C", "C", "C", "C", "C", "C", "C", "C", "C", "C", "C", "C", "C", "C", "C", "C", "C", "C", "C", "C", "C", "C", "C", "C", "C", "C", "C", "C", "C", "C", "C", "C", "C", "C", "C", "C", "C", "C", "C", "C", "C", "C", "C", "C", "C", "C", "C", "C", "C", "C", "C", "C", "C", "C", "C", "C", "C", "C", "C", "C", "C", "C", "C", "C", "C", "C", "C", "C", "C", "C", "C", "C", "C", "C", "C", "C", "C", "C", "C", "C", "C", "C", "C", "C", "C", "C", "C", "C", "C", "C", "C", "C", "C", "C", "C", "C", "C", "C", "C", "C", "C", "C", "C", "C", "C", "C", "C", "C", "C", "C", "C", "C", "C", "C", "C", "C", "C", "C", "C", "C", "C", "C", "C", "C", "C", "C", "C", "C", "C", "C", "C", "C", "C", "C", "C", "C", "C", "C", "C", "C", "C", "C", "C", "C", "C", "C", "C", "C", "C", "C", "C", "C", "C", "C", "C", "C", "C", "C", "C", "C", "C", "C", "C", "C", "C", "C", "H", "H", "H", "H", "H", "H", "H", "H", "As", "As", "As", "Ni", "Ni", "Ni", "Ni", "Ni", "Ni", "As", "As", "As", "As", "As", "As", "Ni", "Ni", "Ni", "Ni", "Ni", "Ni", "As", "As", "As", "As", "As", "As", "Ni", "Ni", "Ni", "Ni", "Ni", "Ni"], "cartesian_positions_angstrom": [[2.552, 1.169, -15.646], [2.542, 4.542, -15.61], [2.394, 7.884, -15.601], [0.238, 2.824, -14.562], [4.784, 9.607, -14.563], [4.979, 6.206, -14.493], [3.739, 4.286, -13.618], [1.244, 8.087, -13.592], [3.718, 1.436, -13.624], [1.297, 0.933, -13.647], [1.309, 4.617, -13.592], [3.678, 7.849, -13.601], [2.547, 6.199, -12.45], [2.694, 9.612, -12.408], [2.28, 2.815, -12.408], [3.789, 8.816, -9.826], [1.247, 8.824, -9.827], [3.804, 1.261, -9.829], [1.254, 1.261, -9.834], [1.249, 6.294, -9.815], [3.787, 3.781, -9.825], [1.246, 3.775, -9.827], [3.792, 6.302, -9.826], [0.812, 8.819, -8.825], [4.235, 1.26, -8.826], [4.23, 8.814, -8.827], [0.818, 1.26, -8.833], [0.812, 6.297, -8.814], [4.23, 3.781, -8.826], [0.811, 3.777, -8.826], [4.231, 6.298, -8.826], [1.163, 2.519, -8.017], [3.876, 2.521, -8.017], [3.875, 7.555, -8.016], [3.877, 10.073, -8.014], [1.172, 10.076, -8.015], [1.164, 7.562, -8.014], [1.162, 5.032, -8.011], [3.876, 5.04, -8.016], [2.521, 5.037, -7.21], [2.519, 2.521, -7.21], [2.524, 10.07, -7.201], [2.518, 7.553, -7.206], [0.006, 10.076, -7.026], [5.038, 2.519, -7.027], [0.003, 7.556, -7.025], [5.034, 5.036, -7.024], [2.52, 1.263, -6.28], [2.52, 8.81, -6.278], [2.518, 3.781, -6.284], [2.518, 6.293, -6.278], [5.04, 8.816, -6.177], [5.038, 1.263, -6.174], [0.001, 3.777, -6.178], [5.035, 6.296, -6.175], [1.276, 8.813, -5.338], [3.765, 1.264, -5.337], [1.276, 1.263, -5.338], [3.767, 8.812, -5.339], [1.275, 3.778, -5.339], [1.273, 6.296, -5.338], [3.763, 6.297, -5.336], [3.762, 3.779, -5.34], [3.763, 10.073, -4.452], [1.273, 10.073, -4.45], [1.271, 2.52, -4.446], [3.764, 7.556, -4.446], [1.271, 7.555, -4.448], [3.765, 2.522, -4.447], [3.763, 5.037, -4.448], [1.273, 5.038, -4.448], [2.518, 7.553, -3.561], [2.518, 0.0, -3.561], [2.518, 2.518, -3.561], [2.518, 5.036, -3.561], [0.0, 7.553, -3.561], [0.0, 0.0, -3.561], [0.0, 2.518, -3.561], [5.036, 5.036, -3.561], [2.518, 8.812, -2.67], [2.518, 1.259, -2.67], [2.518, 3.777, -2.67], [2.518, 6.294, -2.67], [0.0, 8.812, -2.67], [0.0, 1.259, -2.67], [5.036, 3.777, -2.67], [5.036, 6.294, -2.67], [3.777, 6.294, -1.78], [3.777, 8.812, -1.78], [3.777, 1.259, -1.78], [3.777, 3.777, -1.78], [1.259, 6.294, -1.78], [1.259, 8.812, -1.78], [1.259, 1.259, -1.78], [1.259, 3.777, -1.78], [3.777, 7.553, -0.89], [3.777, 10.071, -0.89], [3.777, 2.518, -0.89], [3.777, 5.036, -0.89], [1.259, 7.553, -0.89], [1.259, 10.071, -0.89], [1.259, 2.518, -0.89], [1.259, 5.036, -0.89], [0.0, 5.036, 0.0], [0.0, 7.553, 0.0], [0.0, 0.0, 0.0], [0.0, 2.518, 0.0], [2.518, 5.036, 0.0], [2.518, 7.553, 0.0], [2.518, 0.0, 0.0], [2.518, 2.518, 0.0], [0.0, 6.294, 0.89], [0.0, 8.812, 0.89], [0.0, 1.259, 0.89], [5.036, 3.777, 0.89], [2.518, 6.294, 0.89], [2.518, 8.812, 0.89], [2.518, 1.259, 0.89], [2.518, 3.777, 0.89], [1.259, 3.777, 1.78], [1.259, 6.294, 1.78], [1.259, 8.812, 1.78], [1.259, 1.259, 1.78], [3.777, 3.777, 1.78], [3.777, 6.294, 1.78], [3.777, 8.812, 1.78], [3.777, 1.259, 1.78], [1.259, 5.036, 2.67], [1.259, 7.553, 2.67], [1.259, 0.0, 2.67], [1.259, 2.518, 2.67], [3.777, 5.036, 2.67], [3.777, 7.553, 2.67], [3.777, 0.0, 2.67], [3.777, 2.518, 2.67], [2.518, 2.518, 3.561], [2.518, 5.036, 3.561], [2.518, 7.553, 3.561], [2.518, 0.0, 3.561], [5.036, 2.518, 3.561], [5.036, 5.036, 3.561], [5.036, 7.553, 3.561], [0.0, 0.0, 3.561], [2.516, 6.295, 4.443], [2.516, 8.812, 4.444], [2.514, 1.257, 4.444], [2.518, 3.777, 4.443], [0.0, 3.777, 4.456], [-0.002, 8.811, 4.452], [-0.001, 1.26, 4.455], [5.035, 6.294, 4.453], [1.271, 6.296, 5.337], [1.27, 8.808, 5.338], [3.762, 6.296, 5.335], [3.762, 3.777, 5.338], [1.274, 3.774, 5.338], [3.762, 8.813, 5.335], [3.76, 1.261, 5.339], [1.271, 1.259, 5.34], [3.759, 7.554, 6.223], [3.761, 10.069, 6.223], [1.27, 7.551, 6.228], [1.272, 5.036, 6.226], [3.761, 5.038, 6.224], [3.764, 2.52, 6.226], [1.273, 2.517, 6.229], [1.273, 10.068, 6.225], [-0.004, 7.551, 7.064], [5.034, 10.068, 7.062], [5.035, 2.517, 7.066], [-0.002, 5.037, 7.063], [2.52, 2.514, 7.167], [2.515, 7.553, 7.167], [2.516, 5.036, 7.168], [2.518, -0.003, 7.166], [5.031, 8.809, 7.915], [5.036, 3.78, 7.913], [5.036, 1.256, 7.913], [0.004, 6.293, 7.917], [2.517, 3.776, 8.09], [2.519, 1.255, 8.093], [2.516, 8.81, 8.095], [2.519, 6.295, 8.095], [1.165, 3.778, 8.901], [1.166, 1.259, 8.9], [3.873, 1.26, 8.903], [3.868, 3.776, 8.899], [3.867, 8.814, 8.907], [1.161, 8.814, 8.903], [1.167, 6.294, 8.906], [3.872, 6.292, 8.906], [0.808, 2.516, 9.706], [0.808, 0.003, 9.711], [4.227, 2.521, 9.709], [4.227, 0.0, 9.713], [0.807, 5.036, 9.714], [4.225, 5.031, 9.712], [4.226, 7.553, 9.71], [0.806, 7.553, 9.711], [1.243, 2.521, 10.707], [1.244, 10.07, 10.712], [3.786, 5.039, 10.712], [1.24, 5.041, 10.716], [3.786, 2.524, 10.707], [3.789, -0.003, 10.714], [3.786, 7.55, 10.71], [1.238, 7.55, 10.714], [2.308, 9.612, 13.328], [2.726, 2.829, 13.323], [2.582, 6.234, 13.367], [3.712, 4.583, 14.52], [1.344, 7.808, 14.522], [1.332, 1.426, 14.558], [3.752, 0.926, 14.535], [1.277, 4.35, 14.512], [3.774, 8.148, 14.53], [5.003, 6.228, 15.413], [4.82, 2.824, 15.477], [0.272, 9.608, 15.478], [2.43, 4.547, 16.52], [2.585, 7.888, 16.529], [2.588, 1.191, 16.558], [3.811, 9.57, 17.598], [3.772, 2.963, 17.668], [3.803, 6.132, 17.602], [1.286, 9.572, 17.667], [1.248, 2.803, 17.589], [1.273, 6.287, 17.609], [-0.031, 7.887, 18.756], [-0.026, 1.19, 18.754], [0.106, 4.549, 18.769], [2.497, 9.577, 19.715], [2.489, 2.88, 19.713], [2.624, 6.216, 19.701], [3.807, 1.196, 20.804], [3.794, 4.481, 20.86], [3.769, 7.962, 20.882], [1.297, 1.199, 20.87], [1.289, 4.632, 20.87], [1.259, 7.804, 20.797]]}, "structure_relaxed_in_r2scan": {"lattice_angstrom": [[5.035, 0.0, 0.0], [0.0, 10.071, 0.0], [-2.474, -1.648, 37.896]], "species": ["As", "As", "As", "As", "As", "As", "Ni", "Ni", "Ni", "Ni", "Ni", "Ni", "As", "As", "As", "H", "H", "H", "H", "H", "H", "H", "H", "C", "C", "C", "C", "C", "C", "C", "C", "C", "C", "C", "C", "C", "C", "C", "C", "C", "C", "C", "C", "C", "C", "C", "C", "C", "C", "C", "C", "C", "C", "C", "C", "C", "C", "C", "C", "C", "C", "C", "C", "C", "C", "C", "C", "C", "C", "C", "C", "C", "C", "C", "C", "C", "C", "C", "C", "C", "C", "C", "C", "C", "C", "C", "C", "C", "C", "C", "C", "C", "C", "C", "C", "C", "C", "C", "C", "C", "C", "C", "C", "C", "C", "C", "C", "C", "C", "C", "C", "C", "C", "C", "C", "C", "C", "C", "C", "C", "C", "C", "C", "C", "C", "C", "C", "C", "C", "C", "C", "C", "C", "C", "C", "C", "C", "C", "C", "C", "C", "C", "C", "C", "C", "C", "C", "C", "C", "C", "C", "C", "C", "C", "C", "C", "C", "C", "C", "C", "C", "C", "C", "C", "C", "C", "C", "C", "C", "C", "C", "C", "C", "C", "C", "C", "C", "C", "C", "C", "C", "C", "C", "C", "C", "C", "C", "C", "C", "C", "C", "C", "C", "C", "C", "C", "C", "C", "C", "H", "H", "H", "H", "H", "H", "H", "H", "As", "As", "As", "Ni", "Ni", "Ni", "Ni", "Ni", "Ni", "As", "As", "As", "As", "As", "As", "Ni", "Ni", "Ni", "Ni", "Ni", "Ni", "As", "As", "As", "As", "As", "As", "Ni", "Ni", "Ni", "Ni", "Ni", "Ni"], "cartesian_positions_angstrom": [[2.562, 1.166, -15.841], [2.61, 4.543, -15.834], [2.278, 7.894, -15.819], [0.238, 2.814, -14.73], [4.809, 9.615, -14.766], [4.956, 6.204, -14.724], [3.723, 4.256, -13.773], [1.251, 8.119, -13.743], [3.703, 1.463, -13.795], [1.293, 0.907, -13.79], [1.301, 4.658, -13.852], [3.677, 7.842, -13.876], [2.591, 6.188, -12.698], [2.794, 9.613, -12.641], [2.175, 2.82, -12.648], [3.791, 8.809, -9.834], [1.233, 8.811, -9.829], [3.793, 1.258, -9.838], [1.233, 1.259, -9.83], [1.234, 6.291, -9.83], [3.792, 3.774, -9.836], [1.234, 3.775, -9.832], [3.793, 6.294, -9.835], [0.805, 8.811, -8.823], [4.219, 1.257, -8.831], [4.22, 8.809, -8.829], [0.804, 1.256, -8.824], [0.805, 6.294, -8.825], [4.221, 3.772, -8.83], [0.806, 3.774, -8.826], [4.219, 6.294, -8.829], [1.167, 2.516, -8.017], [3.864, 2.515, -8.018], [3.867, 7.552, -8.015], [3.869, 10.068, -8.019], [1.169, 10.069, -8.015], [1.166, 7.552, -8.015], [1.166, 5.034, -8.019], [3.868, 5.032, -8.02], [2.518, 5.035, -7.21], [2.516, 2.518, -7.208], [2.52, 10.071, -7.21], [2.516, 7.55, -7.209], [-0.0, 10.071, -7.026], [5.033, 2.514, -7.026], [-0.001, 7.556, -7.023], [5.034, 5.034, -7.026], [2.52, 1.258, -6.285], [2.519, 8.811, -6.287], [2.516, 3.777, -6.286], [2.518, 6.293, -6.284], [5.035, 8.815, -6.174], [5.035, 1.257, -6.174], [-0.001, 3.774, -6.178], [5.036, 6.293, -6.178], [1.274, 8.812, -5.34], [3.762, 1.259, -5.336], [1.274, 1.258, -5.34], [3.762, 8.811, -5.338], [1.272, 3.778, -5.341], [1.273, 6.293, -5.341], [3.764, 6.292, -5.342], [3.761, 3.778, -5.343], [3.764, 10.07, -4.448], [1.272, 10.07, -4.449], [1.272, 2.519, -4.451], [3.763, 7.55, -4.45], [1.272, 7.552, -4.451], [3.764, 2.521, -4.451], [3.764, 5.034, -4.45], [1.272, 5.036, -4.45], [2.518, 7.553, -3.561], [2.518, 0.0, -3.561], [2.518, 2.518, -3.561], [2.518, 5.036, -3.561], [0.0, 7.553, -3.561], [0.0, 0.0, -3.561], [0.0, 2.518, -3.561], [5.036, 5.036, -3.561], [2.518, 8.812, -2.67], [2.518, 1.259, -2.67], [2.518, 3.777, -2.67], [2.518, 6.294, -2.67], [0.0, 8.812, -2.67], [0.0, 1.259, -2.67], [5.036, 3.777, -2.67], [5.036, 6.294, -2.67], [3.777, 6.294, -1.78], [3.777, 8.812, -1.78], [3.777, 1.259, -1.78], [3.777, 3.777, -1.78], [1.259, 6.294, -1.78], [1.259, 8.812, -1.78], [1.259, 1.259, -1.78], [1.259, 3.777, -1.78], [3.777, 7.553, -0.89], [3.777, 10.071, -0.89], [3.777, 2.518, -0.89], [3.777, 5.036, -0.89], [1.259, 7.553, -0.89], [1.259, 10.071, -0.89], [1.259, 2.518, -0.89], [1.259, 5.036, -0.89], [0.0, 5.036, 0.0], [0.0, 7.553, 0.0], [0.0, 0.0, 0.0], [0.0, 2.518, 0.0], [2.518, 5.036, 0.0], [2.518, 7.553, 0.0], [2.518, 0.0, 0.0], [2.518, 2.518, 0.0], [0.0, 6.294, 0.89], [0.0, 8.812, 0.89], [0.0, 1.259, 0.89], [5.036, 3.777, 0.89], [2.518, 6.294, 0.89], [2.518, 8.812, 0.89], [2.518, 1.259, 0.89], [2.518, 3.777, 0.89], [1.259, 3.777, 1.78], [1.259, 6.294, 1.78], [1.259, 8.812, 1.78], [1.259, 1.259, 1.78], [3.777, 3.777, 1.78], [3.777, 6.294, 1.78], [3.777, 8.812, 1.78], [3.777, 1.259, 1.78], [1.259, 5.036, 2.67], [1.259, 7.553, 2.67], [1.259, 0.0, 2.67], [1.259, 2.518, 2.67], [3.777, 5.036, 2.67], [3.777, 7.553, 2.67], [3.777, 0.0, 2.67], [3.777, 2.518, 2.67], [2.518, 2.518, 3.561], [2.518, 5.036, 3.561], [2.518, 7.553, 3.561], [2.518, 0.0, 3.561], [5.036, 2.518, 3.561], [5.036, 5.036, 3.561], [5.036, 7.553, 3.561], [0.0, 0.0, 3.561], [2.516, 6.294, 4.444], [2.516, 8.812, 4.443], [2.519, 1.258, 4.444], [2.517, 3.777, 4.444], [-0.0, 3.777, 4.456], [-0.001, 8.811, 4.456], [0.002, 1.259, 4.457], [5.035, 6.294, 4.457], [1.274, 6.296, 5.342], [1.274, 8.813, 5.339], [3.76, 6.294, 5.339], [3.761, 3.775, 5.34], [1.274, 3.778, 5.339], [3.76, 8.812, 5.339], [3.762, 1.259, 5.339], [1.276, 1.262, 5.341], [3.762, 7.553, 6.23], [3.76, 10.071, 6.229], [1.275, 7.556, 6.231], [1.276, 5.035, 6.231], [3.762, 5.035, 6.229], [3.761, 2.516, 6.23], [1.274, 2.521, 6.231], [1.274, 10.072, 6.229], [0.0, 7.553, 7.068], [5.035, 10.072, 7.066], [5.035, 2.518, 7.067], [0.001, 5.037, 7.065], [2.518, 2.518, 7.177], [2.518, 7.553, 7.179], [2.52, 5.036, 7.179], [2.517, 0.002, 7.177], [5.039, 8.813, 7.917], [5.038, 3.779, 7.916], [5.036, 1.259, 7.918], [-0.001, 6.294, 7.919], [2.52, 3.776, 8.102], [2.519, 1.26, 8.102], [2.52, 8.813, 8.101], [2.519, 6.294, 8.105], [1.17, 3.777, 8.908], [1.169, 1.257, 8.909], [3.868, 1.258, 8.91], [3.871, 3.776, 8.91], [3.871, 8.812, 8.909], [1.171, 8.812, 8.909], [1.167, 6.293, 8.91], [3.868, 6.293, 8.913], [0.811, 2.517, 9.718], [0.81, -0.001, 9.72], [4.225, 2.517, 9.72], [4.225, -0.0, 9.723], [0.811, 5.034, 9.722], [4.225, 5.034, 9.725], [4.225, 7.553, 9.723], [0.81, 7.554, 9.72], [1.236, 2.516, 10.725], [1.236, 10.07, 10.726], [3.798, 5.035, 10.731], [1.236, 5.036, 10.73], [3.797, 2.519, 10.726], [3.799, 0.0, 10.73], [3.797, 7.551, 10.729], [1.236, 7.553, 10.727], [2.218, 9.6, 13.483], [2.833, 2.815, 13.48], [2.63, 6.234, 13.527], [3.716, 4.585, 14.71], [1.342, 7.766, 14.682], [1.333, 1.442, 14.622], [3.743, 0.89, 14.626], [1.29, 4.308, 14.576], [3.764, 8.164, 14.606], [4.999, 6.22, 15.556], [4.849, 2.809, 15.594], [0.276, 9.608, 15.564], [2.318, 4.529, 16.651], [2.648, 7.88, 16.663], [2.6, 1.188, 16.67], [3.756, 9.551, 17.831], [3.774, 3.031, 17.74], [3.804, 6.053, 17.71], [1.243, 9.62, 17.731], [1.261, 2.727, 17.82], [1.284, 6.314, 17.756], [0.018, 7.895, 18.866], [-0.156, 1.208, 18.881], [0.141, 4.543, 18.895], [2.365, 9.566, 19.844], [2.54, 2.881, 19.86], [2.662, 6.232, 19.831], [3.761, 1.154, 20.997], [3.804, 4.461, 20.973], [3.78, 8.048, 20.91], [1.237, 1.224, 20.885], [1.288, 4.723, 21.013], [1.256, 7.743, 20.982]]}}], "notes_on_the_results": {"notes": ["at hole barriers under 0.59 eV the Fermi level is inside r²SCAN's own valence band, whose holes may hold the barrier up"]}, "run_times": ["structure search with the learned potential PET-MAD, 2 runs (176 to 240 atoms): 1,076 to 1,370 s each on 16 vCPUs (Intel Xeon).", "r²SCAN relaxation in our DFT code, 2 runs (176 to 240 atoms): 559 to 1,075 s each on 16 vCPUs (AMD EPYC, Intel Xeon).", "r²SCAN single point in our DFT code, 2 runs (176 to 240 atoms): 584 to 1,512 s each on 16 vCPUs (AMD EPYC)."]}